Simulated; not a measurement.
{"formula": "Li5NBr2", "space_group": "Immm", "property": "effective masses", "method": {"name": "r²SCAN without spin–orbit coupling or phonons, as the bare bands' conductivity masses, averaged over each edge's carriers at 300 K", "program": "The DFT code and BoltzTraP2 26.3.1", "known_error": "We have no test on bands as narrow as its holes', whose masses depend strongly on the functional, and whose real carriers often hop as small polarons, while in our tests the electrons' masses of 12 semiconductors were 8% off HSE06's."}, "notes": ["A carrier's mass is the harmonic mean over directions.", "The distance to the next band is the least at one k-point, among the states within 0.1 eV of the edge.", "Coordinates of k are in the reciprocal axes of the conventional cell.", "The remaining notes are on the crystal's structure and ground state.", "The gap in r²SCAN is typically 20 to 30% too narrow, by our tests."], "caution": "Some of these results are doubtful; see the notes after them.", "structure": {"cell": {"a": 3.891, "b": 6.02, "c": 11.733}, "sites": [["Li", "2a", 0, 0, 0], ["Li", "8l", 0, 0.2836, 0.3807], ["N", "2b", 0, 0.5, 0.5], ["Br", "4j", 0.5, 0, 0.3259]], "relaxed_in": "r²SCAN", "starting_structure": "a calculated one from the Materials Project"}, "values": {"electron_mass_mₑ": 0.39, "electron_masses_by_direction_mₑ": {"along a": 0.36, "along b": 0.38, "along c": 0.43}, "electron_density_of_states_mass_mₑ": 0.38, "effective_density_of_conduction_states_at_300_K_per_cm3": 5.9e+18, "conduction_bottom_at": "Γ", "distance_to_the_next_conduction_band_eV": 2.01, "hole_mass_mₑ": 6.9, "hole_masses_by_direction_mₑ": {"along a": 2.7, "along b": 29, "along c": 38}, "hole_density_of_states_mass_mₑ": 16, "effective_density_of_valence_states_at_300_K_per_cm3": 1.7e+21, "valence_top_at": "near k = (0.48, 0, 0)", "distance_to_the_next_valence_band_eV": 0.0}, "ground_state": {"method": "r²SCAN", "program": "dft", "energy_above_hull_meV_per_atom": 0, "magnetic_order": "none"}, "notes_on_the_results": {"notes": ["HSE06 puts the valence top at zone-boundary point k = (0.5, 0, 0.5), so the holes' masses may differ from these.", "The remaining notes are on the crystal's structure and ground state.", "An estimate puts this formula's other structure higher. It rests on a stored DFT result in the DFT code's r²SCAN+rVV10, shifted by a fit to the scale of the DFT code's r²SCAN. Only the shift depends on a structure that a learned potential relaxed."]}, "run_times": {"this_property": ["r²SCAN single point with band energies, 4 runs (8 atoms, 64 k-points): from 4 s (bands at 1 k-point) to 8 s (bands at 77 k-points) on 4 vCPUs (AMD EPYC), summing to 23 s.", "r²SCAN single point with band energies, 3 runs (8 atoms, 64 k-points): from 6 s (bands at 320 k-points) to 7 s (bands at 296 k-points) on 16 vCPUs (AMD EPYC), summing to 19 s.", "BoltzTraP2, band interpolation and Boltzmann transport (8 atoms, 4 bands, 437 irreducible k-points): 22 s on 4 vCPUs (AMD EPYC).", "Together these used 8.1 vCPU-minutes."]}}